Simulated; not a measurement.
{"property": "binding of a point defect to a dislocation", "host": "Si", "host_structure": "diamond-cubic", "dislocation": "perfect 60° dislocation", "burgers_vector": "1/2⟨110⟩, 3.85 Å long", "line": "⟨110⟩", "glide_plane": "{111}", "form": "glide set, with a 5/7 ring and its core atoms paired along the line (rings as seen along the line)", "defect": "interstitial Au", "series": ["Interstitials at the perfect 60° dislocation (glide set) in Si, by defect", "Interstitial Au at the dislocations of Si, by dislocation", "Interstitial Au at the perfect 60° dislocation (glide set) in diamond-cubic elements, by host"], "definition": "The defect's energy in the perfect crystal less that at its best place found at the core, each over the same cell without it, so that a positive value means attraction. The defect is defined by the atoms added and removed, and may take any shape. The main value has the Fermi level at the middle of each method's own gap, and on each side the charge that HSE06 makes stable there, among those found. The cores' own bands keep their filling.", "cell": "A periodic cell of 576 atoms, 15.4 Å long along the line, has two straight dislocations of opposite sign. Each lies 18 Å from the nearest other, and the cell was strained to cancel its mean stress, except along the line. They were begun undissociated, and the cell is too small for widely split partials. One dislocation takes the defect.", "method": "Plane-wave PAW DFT in our DFT code, at 0 K, with no vibrations or spin–orbit coupling. Every run has a cutoff of 330 eV (the middle of its fade, and below the program's default for many elements) and Gaussian smearing of 0.01 eV. r²SCAN relaxed the structures, at its own lattice. The values in HSE06 and a dielectric-dependent r²SCAN hybrid (8.5% exact exchange, which is 1/ε∞ in r²SCAN) are single points on those. Each supercell's energy follows our DFT code's search for lower electronic states, magnetic ones included. The reference is a perfect supercell of 576 atoms with the same length along the line. Forces are under 0.02 eV/Å, at the k-point (¼, ¼, ¼). Charged cells have Kumagai and Oba's correction, with r²SCAN's static permittivity (a mean of 11.7), and the two cells are aligned by the potential at the atoms farthest from the cores. A charge counts only where our own test finds its carriers bound to the defect, and not spread through the cell or along a core. A carrier that only a hybrid's own relaxation would trap is missed.", "search": "At the core the learned potential PET-MAD made 96 relaxations, from unlike hollows and other places and from random leaps. At each charge of the main search another learned potential relaxed 76 starts. In 184 more in all, the interstitial had changed places with a near atom. DFT relaxed 16 structures: the lowest of those, and at other charges its own lowest. The perfect crystal was searched likewise, with 14 in DFT.", "known_errors": "This kind of calculation missed its small check against measurements. In Si, r²SCAN binds neutral O 44% and neutral B 90% more strongly than measured, and neutral Au 53% more weakly, though measurements average over sites. A weaker check of sites, mostly against images of nitride alloys, passed with 9 of 10: in eight cases in GaN, AlN and diamond (four from one experiment) r²SCAN puts the solute on the observed side of the core, as its size alone would, and in GaN it picks the dislocation that gathers more Al, but not the one that gathers more Mg. Binding energies in other hosts, and the charge levels, are unchecked. In 15 repeats, a cell with 1.8 times the atoms changed r²SCAN's binding by 0.025 eV (3%) on average, and by up to 0.08 eV (20%) for a charged dopant in GaAs. In 5, a longer line changed it by 0.016 eV (1%) on average. In 29 random cases, two searches from different seeds, one twice as wide and neither with exchanges of atoms, gave main values within 0.05 eV in 25. For a vacancy and an interstitial in SiC they differed by 0.6 and 0.7 eV (19 and 66%). In 6 cases the energy at some charge differed by over 0.1 eV, so the other charges and the levels are less sure. On 67 bindings in 14 semiconductors, r²SCAN in VASP differed by 0.024 eV (2%) on average, and at most by 0.18 eV (43%), for Cu in InP. That leaves out five in which VASP ended in another spin state, and those in which it gave no value. In 58 tests of r²SCAN, PBEsol and RPBE on small cells, these settings gave forces within 0.5% of those at 600 eV with the default cores.", "doubts": ["Some of these results are doubtful; see the notes after them."], "charge": {"at_the_core": 1, "in_the_perfect_crystal": 1}, "binding_energy_eV": {"r²SCAN": 1.91, "HSE06": 1.88, "dielectric-dependent r²SCAN hybrid": 1.89}, "agreement": "All find attraction. They span 0.03 eV, or 2% of their mean size.", "by_charge": {"+3": {"r²SCAN at the core": "leaves holes in a band", "r²SCAN in the perfect crystal": "not calculated"}, "+1": {"r²SCAN at the core": "6 Si at 2.37–2.91 Å, 0.0 μB", "r²SCAN in the perfect crystal": "6 Si at 2.45 Å, 0.0 μB", "binding_eV": {"r²SCAN": 1.91, "HSE06": 1.88}}, "0": {"r²SCAN at the core": "4 Si at 2.40–2.71 Å, 1.0 μB", "r²SCAN in the perfect crystal": "10 Si at 2.49–2.81 Å, 1.0 μB", "binding_eV": {"r²SCAN": 2.08}}, "−1": {"r²SCAN at the core": "4 Si at 2.37–2.48 Å, 0.0 μB", "r²SCAN in the perfect crystal": "5 Si at 2.29–2.59 Å, 0.0 μB", "binding_eV": {"r²SCAN": 2.6, "HSE06": 2.59}}, "−3": {"r²SCAN at the core": "leaves electrons in a band", "r²SCAN in the perfect crystal": "leaves electrons in a band"}}, "charge_levels": {"about": "Transitions between the charges that count, in eV above the perfect crystal's valence edge, so with no shallow, hydrogen-like ones. HSE06 has only the charges that r²SCAN makes stable in or near its gap, at the core or in the crystal. The core's are given only within the window in which the clean core stays neutral, as judged by the clean array's bands and by opening a bond to trap two carriers.", "r²SCAN": {"crystal's_gap": 0.77, "in_the_perfect_crystal": {"+1/0": 0.68, "0/−1": 0.7}, "window": [0.21, 0.34], "at_the_core": "none found", "binding_eV_with_the_Fermi_level_at_the_window's_ends": [1.91, 1.91]}, "HSE06": {"crystal's_gap": 1.15, "in_the_perfect_crystal": {"+1/−1": 0.95}, "window": [0.23, 0.73], "at_the_core": {"+1/−1": 0.6}, "binding_eV_with_the_Fermi_level_at_the_window's_ends": [1.88, 2.14]}}, "by_place": {"about": "r²SCAN's binding at each unlike place that it relaxed, with the charge +1 there and in the perfect crystal.", "columns": ["x from the core's middle (Å)", "y", "the clean site's volume (% over the crystal's)", "nearest atoms", "binding (eV)"], "rows": [[0.4, -1.9, 3.6, "6 Si at 2.37–2.91 Å", 1.91], [0.4, -1.8, 9.2, "4 Si at 2.40–2.74 Å", 1.78], [-0.6, 0.2, 3.5, "7 Si at 2.52–2.96 Å", 1.58], [-0.2, -1.5, 7.9, "6 Si at 2.49–3.06 Å", 1.48]]}, "structures_in_r²SCAN": {"about": "Of the main states. Atoms are given in Å from the guest, with z along the line, and at the core y normal to {111}. The crystal's nearest neighbours are 2.36 Å apart. An interstitial's clean site is the six nearest atoms of the clean cell. A Löwdin charge depends on its basis, and suits only a comparison of the two places.", "clean_core": {"period_ang": 7.7, "in_7.70_ang_of_line": {"rings_of_3_4_5_or_7_atoms": {"5": 5, "7": 6}, "atoms_without_their_four_usual_neighbours": {}}, "shortest_and_longest_bonds_ang": {"Si–Si": [2.28, 2.54]}, "least_and_greatest_bond_angle_deg": [91, 138]}, "at_the_core": {"ang_from_the_core's_middle": 1.9, "side": "away from the extra half-plane (stretched)", "clean_site's_Voronoi_volume_percent_over_the_crystal's": 3.6, "electron's_potential_energy_at_the_clean_site_over_the_far_atoms'_eV": -0.09, "nearest_atoms": "6 Si at 2.37–2.91 Å", "host_atoms_that_moved_over_0.3_bonds": 0, "Lowdin_charge_e": 0.58, "moment_added_to_the_cell_muB": 0.0, "charge_correction_eV": 0.06, "atoms": ["Au 0.00 0.00 0.00", "Si -1.38 -1.90 0.32", "Si 2.09 -0.99 0.61", "Si -0.92 2.35 -1.04", "Si 1.41 2.16 -1.23", "Si 2.46 1.34 0.72", "Si -0.94 2.36 1.43", "Si -2.43 -1.16 -1.70", "Si -2.38 -1.11 2.29", "Si -2.82 1.20 -1.80", "Si 1.22 2.24 2.52", "Si 2.76 -1.98 -1.40", "Si -2.86 1.22 2.01", "Si 1.50 -1.12 -3.25", "Si -0.96 -1.81 -3.47", "Si 2.08 1.21 -3.26"]}, "in_the_perfect_crystal": {"nearest_atoms": "6 Si at 2.45 Å", "host_atoms_that_moved_over_0.3_bonds": 0, "Lowdin_charge_e": 0.77, "moment_added_to_the_cell_muB": 0.0, "charge_correction_eV": 0.06, "atoms": ["Au 0.00 0.00 0.00", "Si -1.81 -1.28 1.04", "Si 1.81 1.28 -1.04", "Si -0.60 -2.13 -1.04", "Si 0.60 2.13 1.04", "Si 1.81 -1.28 -1.05", "Si -1.81 1.28 1.05", "Si 1.65 -1.17 2.85", "Si -1.65 1.17 -2.85", "Si 1.69 1.21 2.91", "Si -0.57 -1.99 2.92", "Si -1.69 -1.21 -2.92", "Si 0.57 1.99 -2.92", "Si 2.82 -1.99 0.96", "Si -2.82 1.99 -0.96"]}}, "notes_on_the_results": {"doubts": ["In r²SCAN the clean cell would itself take up charge at that Fermi level, so the neutral line isn't the true reference there."]}, "run_times": ["r²SCAN relaxation of the host alone in the dipole's cell, with a search for lower electronic states, in our DFT code (576 atoms): 521 s on 32 vCPUs (Intel Xeon).", "a search of a defect's sites and shapes, with the learned potential PET-MAD, 2 runs (576 atoms): 388 to 640 s each on 16 vCPUs (AMD EPYC).", "r²SCAN relaxation of the defect in the dipole's cell, with a search for lower electronic states, in our DFT code, 16 runs (577 atoms): 35 to 85 s each on one H100.", "relaxations with a learned potential, and not DFT, 16 runs (577 atoms): 4 to 22 s each on one shared H100.", "r²SCAN relaxation of the host after the guest has left, in the dipole's cell, with a search for lower electronic states, in our DFT code (576 atoms): 28 s on one H100.", "HSE06 single point of the defect in the dipole's cell, with a search for lower electronic states, in our DFT code, 2 runs (577 atoms): 53 s each on one H100.", "HSE06 single point of the host alone in the dipole's cell, with a search for lower electronic states, in our DFT code (576 atoms): 46 s on one H200.", "r²SCAN relaxation of carriers that the clean core traps, in the dipole's cell, with a search for lower electronic states, in our DFT code, 2 runs (576 atoms): 480 to 506 s each on 32 vCPUs (AMD EPYC).", "dielectric-dependent r²SCAN hybrid single point of the defect in the dipole's cell, with a search for lower electronic states, in our DFT code (577 atoms): 66 s on one H100.", "dielectric-dependent r²SCAN hybrid single point of the host alone in the dipole's cell, with a search for lower electronic states, in our DFT code (576 atoms): 60 s on one H200.", "r²SCAN relaxation of the host alone in the perfect supercell, with a search for lower electronic states, in our DFT code (576 atoms): 321 s on 32 vCPUs (AMD EPYC).", "r²SCAN relaxation of the defect in the perfect supercell, with a search for lower electronic states, in our DFT code, 14 runs (577 atoms): 32 to 75 s each on one H100.", "HSE06 single point of the defect in the perfect supercell, with a search for lower electronic states, in our DFT code, 3 runs (577 atoms): 52 to 58 s each on one H100.", "HSE06 single point of the host alone in the perfect supercell, with a search for lower electronic states, in our DFT code (576 atoms): 47 s on one H100.", "dielectric-dependent r²SCAN hybrid single point of the defect in the perfect supercell, with a search for lower electronic states, in our DFT code (577 atoms): 65 s on one H100.", "dielectric-dependent r²SCAN hybrid single point of the host alone in the perfect supercell, with a search for lower electronic states, in our DFT code (576 atoms): 56 s on one H200."]}